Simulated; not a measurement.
{"formula": "Ba2IrO3", "space_group": "Immm", "property": "optical response and colour of a metal", "method": {"name": "r²SCAN", "program": "dft", "known_error": "In our tests on 21 metals, its reflectance near 633 nm missed the measured one by 4 percentage points in the median, but by 19 to 28 in copper, TiN and AuAl₂, and in an earlier test by 38 in VN."}, "notes": ["The spectrum is that of independent particles, without local fields or spin–orbit coupling. The free electrons' damping isn't calculated, but taken as 0.1 eV. The transitions between bands are smeared by 0.1 eV, and their lifetimes, which would smooth peaks and dips, are left out.", "A reflectance is a flat surface's at normal incidence, and the colour is that of its mirror reflection in daylight. They and ε are means over polarisations. The film is free-standing and has that mean ε, and the sunlight is AM1.5G. The sphere is far smaller than the wavelength, and a value for a range is a mean over photon energy.", "The lowest plasmon is taken as the first energy at which ε₁ rises through zero with an ε₂ under 2, or under 5 if that zero is sharp. The strongest peak of energy loss can lie far higher."], "caution": "Some of these results are doubtful; see the notes after them.", "values": {"unscreened_plasma_energy_of_free_electrons_eV": 3.05, "least_unscreened_plasma_energy_over_polarisations_eV": 0.18, "polarisation_of_plasmon_and_onset": "along a", "lowest_plasmon_eV": 2.35, "interband_onset_eV": 2.78, "width_of_clear_window_above_plasmon_eV": 0.43, "reflectance_percent": {"450 nm": 17, "550 nm": 32, "633 nm": 43, "650 nm": 43}, "permittivity_at_633_nm": {"ε1": 4.5, "ε2": 1.4}, "interband_ε2": {"0.5 eV": 0.33, "0.75 eV": 0.08, "1 eV": 0.28, "1.25 eV": 0.54, "1.5 eV": 0.67, "2 eV": 1.5, "3 eV": 2.9, "5 eV": 2.6}, "colour_CIELAB": {"L*": 63, "a*": 12, "b*": 25, "C*": 28}, "sunlight_absorbed_by_an_opaque_piece_percent": 63, "daylight_through_a_10_nm_film_percent": 80, "width_of_hyperbolic_range_eV": 1.97, "absorption_of_a_small_sphere_in_water_um2_per_um3": {"400 to 700 nm": 18, "700 to 1350 nm": 6.8}, "mean_interband_ε2_from_800_to_2500_nm": 0.36}, "structure": {"cell": {"a": 3.887, "b": 4.021, "c": 13.399}, "sites": [["Ba", "4i", 0, 0, 0.3537], ["Ir", "2a", 0, 0, 0], ["O", "2b", 0, 0.5, 0.5], ["O", "4i", 0, 0, 0.1557]], "relaxed_in": "r²SCAN", "starting_structure": "a calculated one from the Alexandria database"}, "ground_state": {"method": "r²SCAN", "program": "dft", "energy_above_hull_meV_per_atom": 63, "magnetic_order": "none"}, "notes_on_the_results": {"notes": ["The free electrons' plasma energy is 3.05 eV (5.2 along a, 0.8 along b and 0.2 along c). The plasmon is given for light polarised along a, where the crystal conducts best. With the transitions between bands, the lowest plasmon lies at 2.35 eV, where that polarisation's ε₁ rises through zero and ε₂, with the free electrons' part, is 0.39. By axis, the lowest plasmons are: 2.35 eV along a, none under 8 eV (a zero at 0.29 eV is too damped) along b and none under 8 eV along c.", "Up to 8 eV, the mean ε₂ of the transitions between bands has local peaks of 3.2 at 3.5 eV and 8.2 at 7.2 eV. For light polarised along a, the ε₂ of the transitions between bands first reaches 1 at 2.78 eV. It stays under 1 from the plasmon up to 2.78 eV, which is a clear window of 0.43 eV.", "At 633 nm, by axis, ε is −2.4 + 0.55i along a, 9.1 + 3.0i along b and 6.9 + 0.61i along c. Depending on the polarisation, it reflects 81% along a, 27% along b and 20% along c, a contrast of 61 points.", "Between 0.5 and 5 eV, a small sphere of it in water absorbs with its most prominent peak at 1.82 eV, where its cross-section for each volume is 104 μm² per μm³ and ε is −3.5 + 0.63i for the polarisation that absorbs most. The sphere's plasmon needs ε₁ near −3.5 and a small ε₂.", "From 0.3 eV, the lowest energy that is looked at, to 2.27 eV the crystal is hyperbolic: ε₁ is negative for one polarisation and positive for another, and in both larger in size than ε₂. The loss matters least at 1.28 eV, where ε is −12 + 1.4i along a, 7.8 + 1.2i along b and 6.3 + 0.55i along c. Its upper end is set by the negative ε₁, and just beyond it ε is −0.37 + 0.41i along a.", "Its free electrons move almost only along one direction. Such a metal often opens a gap by a Peierls distortion, which needs a larger cell or less symmetry than the relaxation allows.", "The remaining notes are on the crystal's structure and ground state.", "Spin–orbit coupling takes the ground state's density of states at the Fermi level from 0.27 to 0.34 per eV per atom."]}, "run_times": {"this_property": ["r²SCAN single point with independent-particle optics (6 atoms, 576 k-points, 47 empty bands): 5.7 min on 4 vCPUs (AMD EPYC)."]}}